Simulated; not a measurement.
{"formula": "NaLaTe2O8", "space_group": "I-4", "property": "relaxed structure and formation energy", "method": {"name": "r²SCAN", "program": "dft", "known_error": "On oxides and halides in our tests, it missed measured formation enthalpies by 0.07 eV per atom and volumes by 1% on average. Its competing phases and elements may have used any of our builds. Put on one zero, their energies agreed within 0.13 meV per atom in nine of ten, but about one magnetic run in fifty ended in another state."}, "notes": ["A learned potential took the relaxation's first steps, and DFT finished it. No distortion of lower symmetry was looked for, except any that an order of spins or orbitals brings, so the crystal may be unstable against one.", "The values with spin–orbit coupling rest on a further run, with no atom moved. All the others leave it out.", "The hull is built from a list of measured and predicted phases of these elements, in the same method. Most of those were relaxed by a learned potential and then loosely by DFT, which in a few left the potential's cell as it was.", "A label such as Te1 counts that element's sites, in the structure's order.", "The formation energy is relative to bcc Na, double hcp La, trigonal Te and O₂ molecules.", "Our list of phases has no other structure of this formula, so none was compared.", "The gap in r²SCAN is typically 20 to 30% too narrow, by our tests."], "values": {"formation_energy_eV_per_atom": -1.772, "energy_above_hull_meV_per_atom": 45, "cohesive_energy_eV_per_atom": 4.46, "band_gap_eV": 3.14, "gap_is_direct": true, "least_direct_gap_eV": 3.14, "density_g_per_cm3": 5.37, "volume_Å3_per_atom": 14.06, "magnetic_order": "none", "formation_energy_with_spin_orbit_eV_per_atom": -1.762, "band_gap_with_spin_orbit_eV": 3.14, "least_direct_gap_with_spin_orbit_eV": 3.14, "dimensions_of_bonding": 3, "is_polar": false, "nearest_neighbours_Å": {"Te–O": 1.83, "La–O": 2.5, "Na–O": 2.54}, "neighbours": {"Na": "8 O at 2.54 Å [NaO₈ triangular dodecahedron]", "La": "8 O (4 at 2.50 and 4 at 2.52 Å) [LaO₈ triangular dodecahedron]", "Te1": "4 O at 1.83 Å [TeO₄ tetrahedron, angles 107 to 114°]", "Te2": "4 O at 1.83 Å [TeO₄ tetrahedron, angles 106 to 116°]", "O1": "1 Te at 1.83 Å, 1 La at 2.52 Å and 1 Na at 2.54 Å", "O2": "1 Te at 1.83 Å, 1 La at 2.50 Å and 1 Na at 2.54 Å"}, "shortest_distances_of_other_pairs_Å": {"Na–La": 3.96}, "lowest_mixture_of_other_formulas": [{"formula": "Na2Te2O7", "space_group": "Imma", "share_of_atoms": 0.458, "formation_energy_eV_per_atom": -1.382, "structure_is_from": "the Materials Project"}, {"formula": "La2TeO6", "space_group": "P2_12_12_1", "share_of_atoms": 0.375, "formation_energy_eV_per_atom": -2.741, "structure_is_from": "the Materials Project"}, {"formula": "TeO3", "space_group": "R-3c", "share_of_atoms": 0.167, "formation_energy_eV_per_atom": -0.932, "structure_is_from": "the Materials Project"}], "energy_above_that_mixture_meV_per_atom": 45}, "structure": {"cell": {"a": 5.391, "c": 11.607}, "sites": [["Na", "2a", 0, 0, 0], ["La", "2c", 0, 0.5, 0.25], ["Te", "2b", 0, 0, 0.5], ["Te", "2d", 0, 0.5, 0.75], ["O", "8g", 0.1559, 0.2376, 0.4141], ["O", "8g", 0.1595, 0.7396, 0.833]], "relaxed_in": "r²SCAN", "before_relaxation": {"source": "a calculated one, made by putting other elements into a structure from the Materials Project or the Crystallography Open Database and relaxing it with the learned potential PET-OMat", "space_group": "I-4", "cell": {"a": 5.443, "c": 11.766}, "sites": [["Na", "2a", 0, 0, 0], ["La", "2c", 0, 0.5, 0.25], ["Te", "2b", 0, 0, 0.5], ["Te", "2d", 0, 0.5, 0.75], ["O", "8g", 0.1552, 0.2402, 0.4141], ["O", "8g", 0.1624, 0.7407, 0.8323]]}}, "notes_on_the_results": {"notes": ["Through its 8 O, Na shares edges with 4 La, and corners with 8 Te. Through its 8 O, La shares edges with 4 Na, and corners with 8 Te. Through its 4 O, each Te shares corners with 4 Na and 4 La.", "No moments survive from a start with parallel spins.", "The band gap is direct, at Γ. The valence bands are as high at a point near k = (0.11, 0, 0), to within 0.01 eV. Here k is in the reciprocal axes of the conventional cell."]}, "run_times": {"relaxation_and_ground_state": ["The learned potential PET-MAD, first guess at the structure, which DFT may not use (12 atoms): 18 s on 4 vCPUs (AMD EPYC).", "r²SCAN single point, 3 runs (12 atoms): from 6 s (32 k-points) to 25 s (245 k-points) on 4 vCPUs (Intel Xeon), summing to 47 s.", "r²SCAN relaxation (12 atoms, 75 k-points, 5 steps): 14 s on 4 vCPUs (Intel Xeon).", "r²SCAN single point with band energies, 2 runs (12 atoms, 75 k-points): 20 s (bands at 80 k-points) and 20 s (bands at 23 k-points) on 4 vCPUs (Intel Xeon).", "r²SCAN+SOC single point with band energies (12 atoms, 32 k-points, bands at 11 k-points): 11 s on 16 vCPUs (Intel Xeon).", "Together these used 11 vCPU-minutes."]}}